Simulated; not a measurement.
{"formula": "RbCePo2", "space_group": "P6_3/mmc", "property": "band gap", "method": {"name": "HSE06, without phonons or spin–orbit coupling", "program": "dft", "known_error": "We have no test on such magnets, and in our tests on 44 magnetic insulators of 3d metals HSE06 missed the measured gap by 0.7 eV on average."}, "notes": ["Whether the gap is direct is judged in the zone of the magnetic cell, which is twice as large as the crystal's primitive cell and folds its bands.", "Spin–orbit coupling, which is left out, splits a partly filled f shell, and may change this gap markedly.", "The remaining notes are on the crystal's structure and ground state.", "Nearly all the compounds of Po from which the hull is built are copies of like elements' compounds, so a missing competing phase is likelier than usual.", "r²SCAN leaves the 4f electron of trivalent Ce at the Fermi level, which can make an insulator a metal. A partly filled 4f shell has several states in r²SCAN, and a calculation can end in one that is up to 0.1 eV per atom above the lowest.", "r²SCAN+rVV10 can choose the wrong magnetic order, or give one to a crystal that really has none."], "caution": "The crystal's structure or ground state is in some doubt; see the notes after the results.", "structure": {"cell": {"a": 4.728, "c": 17.349}, "sites": [["Rb", "2c", "1/3", "2/3", 0.25], ["Ce", "2a", 0, 0, 0], ["Po", "4f", "1/3", "2/3", 0.6051]], "relaxed_in": "r²SCAN+rVV10", "starting_structure": "a calculated one, made by putting other elements into a structure from the Materials Project or the Crystallography Open Database, with its cell estimated from like compounds, by learned potentials and a fit to DFT's volumes"}, "values": {"band_gap_eV": 1.98, "gap_type": "direct", "least_direct_gap_eV": 1.98, "band_gap_with_spin_orbit_eV": null}, "ground_state": {"method": "r²SCAN+rVV10", "program": "dft", "energy_above_hull_meV_per_atom": 0, "band_gap_eV": 1.02, "band_gap_with_spin_orbit_eV": 0.93, "magnetic_order": "antiferromagnetic", "kind_of_order_is_decided_in_this_method": false}, "notes_on_the_results": {"notes": ["HSE06 with spin–orbit coupling isn't set up here for magnets. The change that the coupling makes in r²SCAN+rVV10 would leave a gap of 1.89 eV, but what it does to this partly filled shell there needn't hold in HSE06.", "The remaining notes are on the crystal's structure and ground state.", "Two compounds that might be among its lowest competing phases, Ce₅Po₃ (structure by analogy, space group Pnma, with 32 atoms in its primitive cell) and Ce₁₀Po₁₉ (structure by analogy, space group P4_2/n, with 58 atoms in its primitive cell), went uncalculated, so the energy above the hull may be too low.", "The magnetic order is undecided, since the states that were compared may fill their orbitals differently.", "Relaxing the crystal in its magnetic order failed or led to another order, so its structure is not its own minimum.", "The ground state's band edges weren't searched for again with spin–orbit coupling, so its gap with that may be too wide."]}, "run_times": {"this_property": ["HSE06 single point with band energies (16 atoms, 18 k-points, bands at 6 k-points, spin-polarised): 12 min on 32 vCPUs (AMD EPYC)."]}}